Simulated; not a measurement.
{"formula": "Sr10CuRu4O20", "space_group": "I4/m", "property": "magnetocrystalline anisotropy and orbital moments", "method": {"name": "r²SCAN with spin–orbit coupling, in the projected form, by second variation, without the spins' canting", "program": "dft", "known_error": "Our tests hardly cover such a crystal, and so don't give its error. r²SCAN has no unique form for spins that can tilt. On 60 random magnets with small cells, in the DFT code but with older PAW data and coarser k-meshes, the spin–orbit part in its multicollinear form, which we trust less, differed from the projected form's by a median of 21%, and had the other sign for 6."}, "notes": ["These values belong to the calculated collinear order, which may well not be the real one, and another order would have others.", "With 4d and 5d ions we have set three insulators against measurements, whose sizes are uncertain by a factor of two or three. For SrRu₂O₆ and NaOsO₃ r²SCAN gave the measured easy axis, but a smaller size, by up to about five times, or fifteen with canting left out. For (NH₄)₂ReF₆, with rubidium standing in for its ammonium, it gave about twice the size that a powder's susceptibility suggests, and the other sign.", "The anisotropy is for 0 K, and includes the dipolar energy. We haven't tested the orbital moments against measurements.", "An element's sites are numbered as they come in the structure.", "The remaining notes are on the crystal's structure and ground state.", "r²SCAN+U can choose the wrong magnetic order, or give one to a crystal that really has none.", "Where Cu is beyond divalent, the gap and the moments can be false: r²SCAN with a U gave both to LaCuO₃, whose films are paramagnetic metals (Wang et al., arXiv:2504.07369, 2025)."], "caution": "Some of these results are doubtful; see the notes after them.", "values": {"anisotropy_constant_MJ_per_m3": 1.33, "anisotropy_energy_meV_per_magnetic_atom": 0.8, "easy_axis": "c", "hard_axis": "[−0.57 1 0]", "direction_is_clear_of_the_known_error": null, "orbital_moments_μB": {"spins along c": {"Cu": 0.005, "Ru": 0.016, "O1": 0.008, "O2": 0.0, "O3": 0.01, "O4": -0.001, "O5": 0.004}, "spins along [1 0.57 0]": {"Cu": 0.069, "Ru": 0.024, "O1": 0.004, "O2": -0.003, "O3": 0.003, "O4": -0.002, "O5": 0.005}}}, "structure": {"cell": {"a": 8.732, "c": 12.611}, "sites": [["Sr", "4e", 0, 0, 0.352], ["Sr", "16i", 0.0974, 0.2931, 0.1451], ["Cu", "2a", 0, 0, 0], ["Ru", "8h", 0.2, 0.5987, 0], ["O", "4c", 0, 0.5, 0], ["O", "4e", 0, 0, 0.1599], ["O", "8h", 0.103, 0.7886, 0], ["O", "8h", 0.3007, 0.3985, 0], ["O", "16i", 0.0993, 0.2969, 0.3387]], "relaxed_in": "r²SCAN+U (U = 3 eV on Cu)", "starting_structure": "a calculated one from the Materials Project"}, "ground_state": {"method": "r²SCAN+U", "program": "dft", "energy_above_hull_meV_per_atom": 0, "magnetic_order": "ferrimagnetic", "kind_of_order_is_decided_in_this_method": false}, "notes_on_the_results": {"notes": ["In the calculated order, spins are opposed in 2/3 of the Ru–Ru pairs at 3.90 Å and in half of the Cu–Ru pairs at 3.92 Å. The real crystal's pattern can be another.", "These values may be far off, even in sign, since it is an insulator whose Cu has 5 of one spin's d orbitals, and 4 of the other's, over 80% full.", "Spin–orbit coupling is added to the collinear state by second variation. In r²SCAN the spin moments within atomic spheres are Cu 0.66; Ru ±1.17; O1 ±0.19; O2 0.11; O3 0.20 and −0.17; O4 ±0.06; O5 ±0.04 μB. This calculation leaves out the U, so its moments and gap differ from the ground state's. The magnetic atoms are taken to be those of Cu and Ru. Without spin–orbit coupling, and on a rough k-mesh, the gap is about 0.4 eV.", "The easiest direction comes out as c. Spins along [1 0.57 0] cost 0.80 meV per magnetic atom more, and along [−0.57 1 0], the hardest, 0.83. The barrier between the first two is K = 1.33 MJ/m³, to within about 0.01 from the k-points and their smearing. The order has less symmetry than the crystal, and these directions are for one of its domains.", "In meV per magnetic atom, the energy along [1 0.57 0] less that along c is made of +0.79 from spin–orbit coupling in second variation and +0.00 from the dipolar fields between the atoms (without a sample's shape). Half the change in each element's spin–orbit energy is Sr −0.01, Cu +0.00, Ru +0.73, O +0.05. That splits what two elements cause together equally between them, and would add up to the first part if second order were exact.", "Orbital moments are means over a site's atoms, projected on orthogonalised (Löwdin) atomic orbitals, in second variation, and positive where parallel to the atom's spin.", "The dipolar part is summed over the spin density of the run without spin–orbit coupling. It leaves out each atom's field on itself, taking an atom to be all the points that lie nearest to it.", "In its projected form, r²SCAN sees the spin density only along the direction that is being tested, so a tilt of the spins away from that direction has no exchange field. Symmetry lets the spins cant when they lie along some of these directions. The projected form leaves out the energy of that canting, which can exceed the whole anisotropy, and reverse its sign. Second variation in the multicollinear form, which includes canting but can also give an ion a false anisotropy, above all one of spin ½, would make the whole energy along [1 0.57 0] less that along c +0.92 meV per magnetic atom, in place of +0.80.", "The finest k-mesh has 216 points, with a smearing of 0.05 eV. The directions are compared by their free energies at that smearing. The PAW data and the cutoff, of 594 eV, are the defaults of the DFT code.", "The remaining notes are on the crystal's structure and ground state.", "The magnetic order is undecided, since the runs disagree on how the lowest states rank.", "In its magnetic order, a distortion strains the crystal by up to 0.2% and shifts atoms by up to 0.01 Å, which is averaged out in the structure that is given.", "The crystal has moments on Ru, which has no U, and in our tests on such compounds the gap in r²SCAN+U was typically a third of HSE06's.", "The ground state leaves out spin–orbit coupling, which is strong on Ru, and can change or remove the moments, and with them the order and any gap."]}, "run_times": {"this_property": ["r²SCAN single point (35 atoms, 3×3×3 k-mesh, spin-polarised): 50 s on 8 vCPUs (Intel Xeon).", "NumPy and SciPy, dipolar sum over the spin density: 43 s on 8 vCPUs (Intel Xeon).", "r²SCAN single point with force-theorem magnetic anisotropy, continued from the converged state, 2 runs (35 atoms, 3×3×3 k-mesh, 6×6×6 k-mesh for the non-self-consistent bands, spin-polarised): 8.6 to 11 min each on 8 vCPUs (Intel Xeon).", "Together these used 2.8 vCPU-hours."]}}